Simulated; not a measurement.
{"formula": "NaGe3P3", "space_group": "Pmc2_1", "property": "infrared spectrum", "method": {"name": "r²SCAN, from the harmonic vibrations at Γ and the Born charges", "program": "dft", "known_error": "In our tests of r²SCAN on 200 measured infrared and Raman lines of 41 crystals, half of the frequencies were within 1.6% and nine in ten within 7%, soft ones worst, but no intensity was compared with a measurement."}, "notes": ["By symmetry, the optical modes are 7A2, seen in Raman spectra alone; and 13A1 + 6B1 + 13B2, seen in both Raman and infrared spectra.", "Only a few kinds of bond are examined in naming a mode's motion, so it may also stretch others.", "The lines are at their harmonic, transverse frequencies. Stability away from Γ wasn't calculated. Intensities are areas, averaged over directions and for a mole of the formula as it's written. A relative one has the largest as 100, and is null where symmetry forbids the line. Brackets give the direction of the field that is absorbed. Only the main shares of the kinetic energy are given.", "The remaining notes are on the crystal's structure and ground state.", "The gap in r²SCAN is typically 20 to 30% too narrow, by our tests."], "caution": "Some of these results are doubtful; see the notes after them.", "structure": {"cell": {"a": 3.63, "b": 8.412, "c": 10.444}, "sites": [["Na", "2a", 0, 0.1345, 0], ["Ge", "2a", 0, 0.2053, 0.2854], ["Ge", "2a", 0, 0.502, 0.8508], ["Ge", "2b", 0.5, 0.317, 0.5853], ["P", "2a", 0, 0.2725, 0.7209], ["P", "2b", 0.5, 0.129, 0.4226], ["P", "2b", 0.5, 0.434, 0.9875]], "relaxed_in": "r²SCAN", "starting_structure": "a measured one from the Crystallography Open Database"}, "values": {"infrared_active_lines": 32, "strongest_line_cm-1": 365, "its_intensity_km_per_mol": 179, "total_intensity_km_per_mol": 1228, "highest_polar_longitudinal_frequency_cm-1": 400, "lines": [{"frequency_cm-1": 47, "symmetry": "A1 (∥ c)", "relative_intensity": 0, "raman_active": true, "kinetic_energy": "Ge 71%, P 20%"}, {"frequency_cm-1": 60, "symmetry": "A2", "relative_intensity": null, "raman_active": true, "kinetic_energy": "Ge 57%, Na 22%, P 21%"}, {"frequency_cm-1": 73, "symmetry": "B2 (∥ b)", "relative_intensity": 0, "raman_active": true, "kinetic_energy": "Ge 76%, P 23%"}, {"frequency_cm-1": 90, "symmetry": "B2 (∥ b)", "relative_intensity": 0, "raman_active": true, "kinetic_energy": "Ge 59%, Na 23%, P 18%"}, {"frequency_cm-1": 90, "symmetry": "B1 (∥ a)", "relative_intensity": 5, "raman_active": true, "kinetic_energy": "Na 43%, Ge 41%, P 16%"}, {"frequency_cm-1": 92, "symmetry": "A1 (∥ c)", "relative_intensity": 2, "raman_active": true, "kinetic_energy": "Ge 62%, P 28%"}, {"frequency_cm-1": 99, "symmetry": "A2", "relative_intensity": null, "raman_active": true, "kinetic_energy": "Na 44%, Ge 42%"}, {"frequency_cm-1": 100, "symmetry": "A2", "relative_intensity": null, "raman_active": true, "kinetic_energy": "Ge 72%, P 24%"}, {"frequency_cm-1": 105, "symmetry": "B1 (∥ a)", "relative_intensity": 11, "raman_active": true, "kinetic_energy": "Na 47%, Ge 43%"}, {"frequency_cm-1": 111, "symmetry": "A2", "relative_intensity": null, "raman_active": true, "kinetic_energy": "Ge 55%, Na 30%"}, {"frequency_cm-1": 117, "symmetry": "A1 (∥ c)", "relative_intensity": 9, "raman_active": true, "kinetic_energy": "Na 53%, Ge 35%"}, {"frequency_cm-1": 119, "symmetry": "B1 (∥ a)", "relative_intensity": 0, "raman_active": true, "kinetic_energy": "Ge 75%, P 22%"}, {"frequency_cm-1": 125, "symmetry": "B2 (∥ b)", "relative_intensity": 5, "raman_active": true, "kinetic_energy": "Na 54%, Ge 33%"}, {"frequency_cm-1": 144, "symmetry": "A1 (∥ c)", "relative_intensity": 19, "raman_active": true, "kinetic_energy": "Na 73%, Ge 21%"}, {"frequency_cm-1": 147, "symmetry": "B2 (∥ b)", "relative_intensity": 31, "raman_active": true, "kinetic_energy": "Na 59%, Ge 27%"}, {"frequency_cm-1": 166, "symmetry": "B2 (∥ b)", "relative_intensity": 25, "raman_active": true, "kinetic_energy": "Ge 55%, P 23%, Na 23%"}, {"frequency_cm-1": 174, "symmetry": "A1 (∥ c)", "relative_intensity": 14, "raman_active": true, "kinetic_energy": "Ge 56%, P 35%"}, {"frequency_cm-1": 177, "symmetry": "A1 (∥ c)", "relative_intensity": 12, "raman_active": true, "kinetic_energy": "Ge 60%, P 21%, Na 19%"}, {"frequency_cm-1": 186, "symmetry": "B2 (∥ b)", "relative_intensity": 36, "raman_active": true, "kinetic_energy": "Ge 54%, Na 28%, P 18%"}, {"frequency_cm-1": 199, "symmetry": "A1 (∥ c)", "relative_intensity": 9, "raman_active": true, "kinetic_energy": "Ge 65%, Na 20%"}, {"frequency_cm-1": 205, "symmetry": "B2 (∥ b)", "relative_intensity": 2, "raman_active": true, "kinetic_energy": "Ge 79%, P 17%"}, {"frequency_cm-1": 304, "symmetry": "B2 (∥ b)", "relative_intensity": 0, "raman_active": true, "kinetic_energy": "P 86%", "motion": "stretches Ge–P"}, {"frequency_cm-1": 311, "symmetry": "A2", "relative_intensity": null, "raman_active": true, "kinetic_energy": "P 77%, Ge 23%", "motion": "stretches Ge–P"}, {"frequency_cm-1": 311, "symmetry": "A1 (∥ c)", "relative_intensity": 14, "raman_active": true, "kinetic_energy": "P 67%, Ge 33%", "motion": "stretches Ge–P"}, {"frequency_cm-1": 311, "symmetry": "B1 (∥ a)", "relative_intensity": 81, "raman_active": true, "kinetic_energy": "P 77%, Ge 23%", "motion": "stretches Ge–P"}, {"frequency_cm-1": 313, "symmetry": "B2 (∥ b)", "relative_intensity": 11, "raman_active": true, "kinetic_energy": "P 76%, Ge 23%", "motion": "stretches Ge–P"}, {"frequency_cm-1": 324, "symmetry": "A2", "relative_intensity": null, "raman_active": true, "kinetic_energy": "P 74%, Ge 26%", "motion": "stretches Ge–P"}, {"frequency_cm-1": 324, "symmetry": "B1 (∥ a)", "relative_intensity": 81, "raman_active": true, "kinetic_energy": "P 75%, Ge 25%", "motion": "stretches Ge–P"}, {"frequency_cm-1": 326, "symmetry": "A1 (∥ c)", "relative_intensity": 3, "raman_active": true, "kinetic_energy": "P 68%, Ge 32%", "motion": "stretches Ge–P"}, {"frequency_cm-1": 340, "symmetry": "A1 (∥ c)", "relative_intensity": 55, "raman_active": true, "kinetic_energy": "P 73%, Ge 27%", "motion": "stretches Ge–P"}, {"frequency_cm-1": 345, "symmetry": "B2 (∥ b)", "relative_intensity": 11, "raman_active": true, "kinetic_energy": "P 70%, Ge 30%", "motion": "stretches Ge–P"}, {"frequency_cm-1": 356, "symmetry": "A1 (∥ c)", "relative_intensity": 1, "raman_active": true, "kinetic_energy": "P 88%", "motion": "stretches Ge–P"}, {"frequency_cm-1": 363, "symmetry": "B2 (∥ b)", "relative_intensity": 11, "raman_active": true, "kinetic_energy": "P 79%, Ge 21%", "motion": "stretches Ge–P"}, {"frequency_cm-1": 365, "symmetry": "B1 (∥ a)", "relative_intensity": 100, "raman_active": true, "kinetic_energy": "P 72%, Ge 28%", "motion": "stretches Ge–P"}, {"frequency_cm-1": 367, "symmetry": "A2", "relative_intensity": null, "raman_active": true, "kinetic_energy": "P 74%, Ge 26%", "motion": "stretches Ge–P"}, {"frequency_cm-1": 368, "symmetry": "A1 (∥ c)", "relative_intensity": 0, "raman_active": true, "kinetic_energy": "P 71%, Ge 29%", "motion": "stretches Ge–P"}, {"frequency_cm-1": 377, "symmetry": "B2 (∥ b)", "relative_intensity": 33, "raman_active": true, "kinetic_energy": "P 66%, Ge 34%", "motion": "stretches Ge–P"}, {"frequency_cm-1": 384, "symmetry": "A1 (∥ c)", "relative_intensity": 98, "raman_active": true, "kinetic_energy": "P 69%, Ge 31%", "motion": "stretches Ge–P"}, {"frequency_cm-1": 400, "symmetry": "B2 (∥ b)", "relative_intensity": 3, "raman_active": true, "kinetic_energy": "P 70%, Ge 30%", "motion": "stretches Ge–P"}]}, "ground_state": {"method": "r²SCAN", "program": "dft", "energy_above_hull_meV_per_atom": 0, "magnetic_order": "none"}, "notes_on_the_results": {"notes": ["The second strongest line, at 384 cm⁻¹, is 98% as strong as the strongest, so a small error could make them change places.", "The Born charges, as means over directions and each element's atoms, are 1.45 for Na, 1.03 for Ge and −1.52 for P. A line's dipole needn't follow from the mean Born charges, since their principal values run from 0.98 to 1.96 for Na, from −0.25 to 2.09 for Ge and from −1.98 to −0.79 for P."]}, "run_times": {"this_property": ["r²SCAN DFPT Γ-point phonons, permittivity and Born charges with their ground state (14 atoms, 60 k-points, 420-point k-mesh for the density and further k-points of its own for the field's response): 2.7 min on 16 vCPUs (AMD EPYC)."]}}